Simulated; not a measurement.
{"formula": "In4Sn3O12", "space_group": "P1", "property": "point defect", "of": {"defect": "N on O's site", "site": ["O", "1a", 0.574, 0.105, 0.4609]}, "method": {"name": "HSE06 supercell at one k-point, with the atoms held where r²SCAN left them after a search in PBEsol, and corrected for its size", "program": "VASP 6.6.1, with our DFT code for the band gap and the permittivities, and pydefect 0.10.1 for the correction", "known_error": "Only two deep acceptors' levels were checked, which were 0.06 and 0.13 eV deeper than measured."}, "notes": ["The remaining notes are on the crystal's structure and ground state.", "The gap of an oxide of Zn, Cd, In or tetravalent Sn in r²SCAN is often half the real one."], "caution": "Some of these results are doubtful; see the notes after them.", "values": {"host_band_gap_eV": 2.75, "stable_charges": [3, -1], "further_charges_may_be_stable": true, "transition_levels": [{"charges": "+3/-1", "above_valence_band_eV": 1.74, "below_conduction_band_eV": 1.01}]}, "structure": {"cell": {"a": 6.184, "b": 6.242, "c": 6.273, "alpha": 99.47, "beta": 99.46, "gamma": 99.46}, "sites": [["In", "1a", 0, 0, 0], ["In", "1a", 0.0924, 0.5525, 0.2547], ["In", "1a", 0.5343, 0.2897, 0.18], ["In", "1a", 0.7058, 0.8153, 0.4666], ["Sn", "1a", 0.2558, 0.0831, 0.5444], ["Sn", "1a", 0.3968, 0.6902, 0.8627], ["Sn", "1a", 0.7922, 0.3746, 0.7243], ["O", "1a", 0.0781, 0.5859, 0.9063], ["O", "1a", 0.2159, 0.2647, 0.294], ["O", "1a", 0.3022, 0.7595, 0.5544], ["O", "1a", 0.3403, 0.0032, 0.9568], ["O", "1a", 0.4521, 0.373, 0.7511], ["O", "1a", 0.478, 0.6252, 0.1739], ["O", "1a", 0.574, 0.105, 0.4609], ["O", "1a", 0.7147, 0.7684, 0.8058], ["O", "1a", 0.8106, 0.2736, 0.0248], ["O", "1a", 0.8144, 0.4975, 0.4479], ["O", "1a", 0.9856, 0.1179, 0.6822], ["O", "1a", 0.9841, 0.8667, 0.2874]], "relaxed_in": "r²SCAN", "starting_structure": "a calculated one from the Materials Project"}, "ground_state": {"method": "r²SCAN", "program": "our DFT code", "energy_above_hull_meV_per_atom": 40, "magnetic_order": "none"}, "notes_on_the_results": {"notes": ["Charges from +3 to −1 were calculated, in a supercell of 76 atoms whose images lie 9.5 Å apart. There, at one mean-value k-point, away from Γ, VASP relaxed 18 defect structures with PBEsol, and then, with r²SCAN, the best at each charge that the defect held. A relaxation stops, often at its first step in the second functional, once it is predicted to gain under 4 meV more in the first or 8 meV in the second, and that gain is counted. One that runs out of steps may have up to 50 meV left. The size correction (after Kumagai and Oba) uses a static permittivity of 15.9 to 19.7 by axis. Of three sites it is on the one that is lowest at a charge of −1, by 0.18 and 0.20 eV in PBEsol. Its other charges were started only there, and on another site its levels may differ. Of the twelve sites that O has, only three were calculated.", "VASP then ran HSE06 on five of the defect's structures and on the perfect cell, with the atoms held. Those are the states that were stable in r²SCAN or might become so, and the hybrid hasn't tested any other charge. The valence-band top is the perfect cell's highest level, moved by r²SCAN's step from its k-point to the true top, and the gap of 2.7 eV is HSE06's by our DFT code. These values leave out spin–orbit coupling, which hardly changes the ground state's gap.", "As the Fermi level rises through the gap, the defect's charge goes from +3 to −1. (+3/−1) lies 1.74 eV above the valence-band top and 1.01 eV below the conduction-band bottom. It takes more than one electron at once (negative U), and there the charge +2 lies 0.26 eV higher, +1 lies 0.47 eV higher and 0 lies 0.28 eV higher.", "Counting from the valence-band top, the study from r²SCAN's energies, in the same gap, has (+3/−1) at 1.68 eV.", "At a charge of −1, it has 2 In at 2.08 to 2.19 Å, 2 Sn at 2.08 to 2.14 Å and 1 O at 2.65 Å, where O had 2 In at 2.11 to 2.26 Å, 2 Sn at 2.11 to 2.23 Å and 1 O at 2.56 Å. At a charge of +3, it has 2 O at 1.43 to 1.50 Å, where O had 2 In at 2.11 to 2.26 Å, 2 Sn at 2.11 to 2.23 Å and 1 O at 2.56 Å (of which 2 In are now 2.39 to 2.59 Å away, 2 Sn are now 2.39 to 3.93 Å away and 1 O is now 3.45 Å away), and lies 1.5 Å off the site.", "At a charge of +3, HSE06 leaves a force of 0.8 eV/Å, net of any in the perfect cell, on an atom, so that state might gain up to some tenths of an eV by relaxing.", "No charge more positive than +3 was calculated, though it may reach one, so a level may be missing. Only the nearest neighbours are listed, so longer bonds may be left out.", "HSE06 often makes so wide a gap too narrow, by a few tenths of an eV or, in the widest, by over 2 eV, so levels may lie further from one edge or both than is given, and one just inside the true gap may be missed.", "Another form of this crystal is 1 meV per atom lower, so this one may be unstable to a distortion that this supercell can't hold."]}, "run_times": {"this_property": ["Our DFT code, r²SCAN single point (19 atoms, 48 k-points): 17 s on 4 vCPUs (AMD EPYC).", "Our DFT code, HSE06 single point with band energies (19 atoms, 48 k-points, bands at 1 k-point): 2.6 min on 16 vCPUs (AMD EPYC).", "Our DFT code, r²SCAN single point with band energies (19 atoms, 100 k-points, bands at 4 k-points): 13 s on 16 vCPUs (AMD EPYC).", "Our DFT code, r²SCAN DFPT Γ-point phonons, permittivity and Born charges with their ground state (19 atoms, 75 k-points, further k-points of its own for the field's response): 5.1 min on 16 vCPUs (AMD EPYC).", "pydefect, finite-size charge corrections, 23 runs: 2 to 3 s each on 4 vCPUs, summing to 54 s.", "Its runs, timed or not, include those on the perfect crystal, and the semilocal search for the defect's structures."]}}